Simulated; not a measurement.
{"formula": "C6H16N2O7P2Zn", "space_group": "P-1", "property": "spin–orbit splittings at the band edges", "method": {"name": "r²SCAN with spin–orbit coupling", "program": "dft", "known_error": "In our tests on 11 semiconductors with no atom heavier than tellurium, r²SCAN's split-off energies were typically 5% under the measured ones (in Carrier and Wei, arXiv:cond-mat/0403409), while its gaps are usually too narrow, and its spin splittings have had only one test against measurement (Sakano et al., arXiv:1205.3005)."}, "notes": ["The bands, and so the gap, were made self-consistent with spin–orbit coupling, with no atom moved.", "The crystal has an inversion, which with time reversal keeps every level twofold, so no band's spins are split.", "Coordinates of k are in the reciprocal axes of the conventional cell.", "The remaining notes are on the crystal's structure and ground state.", "The gap in r²SCAN+rVV10 is typically 20 to 30% too narrow, by our tests."], "values": {"r²SCAN_gap_without_the_coupling_eV": 5.66, "r²SCAN_gap_with_the_coupling_eV": 5.66, "valence_top_at": "zone-boundary point k = (0.5, 0, −0.5)", "conduction_bottom_at": "Γ", "valence_spin_splitting_meV": 0, "valence_spin_splitting_coefficient_α_eV_Å": 0, "conduction_spin_splitting_meV": 0, "conduction_spin_splitting_coefficient_α_eV_Å": 0}, "structure": {"cell": {"a": 8.307, "b": 8.695, "c": 8.796, "alpha": 64.4, "beta": 86.28, "gamma": 79.35}, "sites": [["N", "2i", 0.1413, 0.4713, 0.4019], ["N", "2i", 0.3514, 0.9731, 0.0943], ["H", "2i", 0.0211, 0.2842, 0.389], ["H", "2i", 0.0772, 0.2471, 0.5962], ["H", "2i", 0.0928, 0.5633, 0.2815], ["H", "2i", 0.1099, 0.93, 0.1391], ["H", "2i", 0.163, 0.9202, 0.6303], ["H", "2i", 0.1924, 0.4671, 0.6334], ["H", "2i", 0.1947, 0.9851, 0.2864], ["H", "2i", 0.2273, 0.6556, 0.4566], ["H", "2i", 0.2658, 0.947, 0.8887], ["H", "2i", 0.2958, 0.2926, 0.3339], ["H", "2i", 0.3202, 0.1518, 0.8405], ["H", "2i", 0.3239, 0.8372, 0.5895], ["H", "2i", 0.3621, 0.3084, 0.5153], ["H", "2i", 0.3897, 0.8373, 0.1702], ["H", "2i", 0.444, 0.1928, 0.0715], ["H", "2i", 0.4737, 0.0132, 0.2722], ["Zn", "2i", 0.2562, 0.5726, 0.9252], ["C", "2i", 0.026, 0.3447, 0.4742], ["C", "2i", 0.143, 0.5642, 0.5107], ["C", "2i", 0.1832, 0.0161, 0.1525], ["C", "2i", 0.3091, 0.3809, 0.3885], ["C", "2i", 0.3554, 0.012, 0.9117], ["C", "2i", 0.4765, 0.0528, 0.1363], ["P", "2i", 0.0755, 0.2399, 0.0468], ["P", "2i", 0.4467, 0.5251, 0.256], ["O", "2i", 0.0276, 0.2807, 0.8689], ["O", "2i", 0.0719, 0.7643, 0.8363], ["O", "2i", 0.1909, 0.3527, 0.0584], ["O", "2i", 0.2503, 0.9485, 0.5489], ["O", "2i", 0.3723, 0.6184, 0.0782], ["O", "2i", 0.3952, 0.6033, 0.7323], ["O", "2i", 0.4645, 0.6584, 0.3182]], "relaxed_in": "r²SCAN+rVV10", "starting_structure": "a measured one from the Crystallography Open Database"}, "ground_state": {"method": "r²SCAN+rVV10", "program": "dft", "energy_above_hull_meV_per_atom": 131, "magnetic_order": "none"}, "notes_on_the_results": {"notes": ["Without the coupling, neither edge is a threefold level that lies clear of the other bands, so no split-off energy is given."]}, "run_times": {"this_property": ["r²SCAN single point, 2 runs (68 atoms): 12 s (3×3×3 k-mesh) and 30 s (80 k-points) on 16 vCPUs (AMD EPYC).", "r²SCAN single point with band energies, 3 runs (68 atoms, 3×3×3 k-mesh): from 24 s (bands at 30 k-points) to 44 s (bands at 107 k-points) on 16 vCPUs (AMD EPYC), summing to 93 s.", "r²SCAN+SOC single point with band energies (68 atoms, 3×3×3 k-mesh, with a search for the band edges over many further k-points): 46 s on 16 vCPUs (AMD EPYC).", "Together these used 48 vCPU-minutes."]}}